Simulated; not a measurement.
{"title": "Selective deposition: Ru(EtCp)₂ [bis(ethylcyclopentadienyl)ruthenium] on a layer of the inhibitor IiPr [1,3-diisopropylimidazol-2-ylidene] on methylated amorphous SiO₂ (a model of SiOCH), with 2.8 Si–CH₃ and 1.4 OH per nm²", "layer": {"each_molecule_binds_by": "IiPr + H* → C₉H₁₇N₂*", "molecules_in_the_full_cell": 1, "molecules_per_nm2": 0.7, "note": "The layer is taken as given here, whether or not it would form and last at a process's temperature."}, "notation": "A star marks what is bound to the surface, and an inhibitor's group is written as its formula in square brackets.", "series": [{"series": "Selective deposition: Ru(EtCp)₂ [bis(ethylcyclopentadienyl)ruthenium] on a layer of IiPr [1,3-diisopropylimidazol-2-ylidene] on each surface", "what_changes": "the surface"}, {"series": "Selective deposition: each precursor on a layer of IiPr [1,3-diisopropylimidazol-2-ylidene] on methylated amorphous SiO₂ (a model of SiOCH), with 2.8 Si–CH₃ and 1.4 OH per nm²", "what_changes": "the precursor"}, {"series": "Selective deposition: Ru(EtCp)₂ [bis(ethylcyclopentadienyl)ruthenium] on a layer of each inhibitor on methylated amorphous SiO₂ (a model of SiOCH), with 2.8 Si–CH₃ and 1.4 OH per nm²", "what_changes": "the inhibitor"}], "method": {"slab": "The slab was cut from a glass that the learned potential PET-MAD-S 1.6 quenched from the melt, and that r²SCAN+rVV10 relaxed to zero stress. Its lower part is held, and the cut bonds there are capped with H or OH. That potential chose which silanols to condense, and CH₃ then took the place of four of the six OH that were left. One OH lies in the open, and the other is sheltered, on a Si that also bears a CH₃. r²SCAN+rVV10 relaxed that, and found none of a learned potential's annealed forms lower. Learned potentials proposed the layer's packing. For this record DFT relaxed all but the 34 held atoms of the slab's 136 (Si₂₉C₁₃H₃₆N₂O₅₆), in a periodic cell of 12.05 by 12.04 Å at 91° (1.45 nm²) that is 30 Å high.", "dft": "Plane-wave PAW DFT, with a cutoff of 540 eV (around which the plane waves fade out), the Γ point alone, Gaussian smearing of 0.01 eV and a dipole correction. Each gas is one molecule in a box, at the same cutoff. Structures were converged on r²SCAN+rVV10's own forces, to 0.05 eV/Å, or at worst 0.1, unless a doubt says otherwise, by our optimiser, in which a learned potential only chooses the next point. Each energy is then a single point with a search for lower electronic states, magnetic ones included. The values in HSE06-D3(BJ), optB88-vdW, rev-vdW-DF2 and ωB97M-V are such single points on r²SCAN+rVV10's structures, and not those methods' own minima or saddles.", "search": "The structures were proposed by the potential PET-MAD (PET-MAD-S 1.6, learned from r²SCAN without spin), with D3(BJ) added. For binding, the whole precursor was dropped on the layer from up to 32 starts, and the lowest were briefly annealed with the layer. A reaction's own start counts as bound too, unless the potential's way in to it has a hump that would hinder it. A lower start behind such a hump is noted, or listed as a reaction if it binds by over 1.8 eV. Each search's energies count from the lowest, in DFT, of a few forms of the layer alone, among them any lower one that it had itself made. These reactions were searched, unless a note says otherwise: the sort that is fastest on the clean face and up to two others, at the roomiest places that the layer leaves, and the likeliest of a few sorts of attack on the inhibitor. For each, the precursor was lowered into the layer from up to 32 starts, held with its bonds half made, and annealed. The lowest structures were climbed to saddles, or scanned along those bonds. Where the top was low, the precursor was also drawn back out by stages, to look for a higher point on its way in. DFT then converged the best path's top and its products, but didn't follow the path between them. A saddle has a negative curvature in DFT along the reacting bonds, and may have soft unstable motions besides. Where none was reached, the top is a structure that springs held, without the springs' energy, which can lie above or below the true saddle. Where the way in has a top too, the values are for the one whose free energy at 500 K is estimated to be higher, and each rate takes whichever is higher by its own method and temperature. A second learned potential also annealed some of the best structures, and its structure is used where DFT found that clearly lower. A lower pose or path, or another reaction altogether, may exist.", "states": "All of these are r²SCAN+rVV10's, unless a key names another method. An atom's number is its place in the cell, and a bonded neighbour is any atom within about 1.3 times the sum of the covalent radii, which at a saddle can be a mere contact. Energies count from the surface before the step, with any arriving gas far away. A slab's gap and edges are those of the whole thin slab at its k-points, surface states and underside included, so they aren't the material's own. The dipole is the whole cell's, and is positive where its positive end is on top. The room above a site is the mean distance to the inhibitors' nearest heavy atom from points 1.5, 3 and 4.5 Å above it, each counted up to 6 Å. Positions are those of the precursor and the atoms that hold it, with the vacuum along +z.", "rates": "Rates are by transition-state theory, from each named method's energies on r²SCAN+rVV10's structures, with a value for each temperature. The spread is the range of the methods' logarithms. rev-vdW-DF2 and optB88-vdW are close kin, so their agreement shows little. Gases are ideal, with their translation, rigid rotation, symmetry number and spin. Estimated vibrations come from a rule of ours, which turns a gas's rigid motions into soft vibrations and is fitted to calculated ones, so their prefactors are only typical ones. On 919 calculated states, most of them outside that fit, it misses the free energy's thermal part by 12% on average (about 13-fold in a rate at 280 °C), and by far more with bulky ligands, so it's shifted to match a like calculated state where there is one. For a bulky precursor that is bonded or reacting on an insulator's layer, that shift instead comes from fits of ours to how tightly its structure is held, made on about 4,000 calculated states. With each face left out in turn, they miss those states' thermal part by 5% on average (about threefold in a rate at 250 °C). They're less sure in the most crowded states, and at a top that is no saddle. Every site is taken to cover 0.2 nm², to match the calculated one, to ignore its neighbours and to trap each molecule that strikes it while it's empty. Desorption follows from that by detailed balance. “At once” marks a constant over kT/h, about 10¹³ s⁻¹, where this theory fails and no spread is given. A reaction's rate is how fast an unreacted site is converted for good, if that were its only reaction. A product can fall back until its by-product leaves, or until a further step uses it up, which is assumed to take a second. Only the time that a site spends unreacted is counted, so a rate can exceed that step's. The rate includes the wait for a molecule, so it can't exceed the collisions, and methods that all reach that limit may still differ on the barrier. Tunnelling, other conformers and a weakly bound molecule's free gliding are left out, so the spread isn't the whole error. These are single steps on an ideal face, and not rates of growth."}, "known_errors": ["This method's transition states missed our check against measurements: r²SCAN+rVV10 put 18 of 19, mostly of small molecules on silicon and metals, lower against the gas than experiments do, and was off by 0.38 eV on average (76% of their mean size, or 3.7 decades in a rate at 250 °C), and rev-vdW-DF2 by 0.30 eV (59%). A second check judged r²SCAN+rVV10's mean errors by pass marks that we fixed beforehand. Its measurements are mostly of small molecules, and its desorptions mostly of weakly bound ones, near 200 K. The 55 free-energy barriers to desorption from metals were 22% off, mostly too high, which passes, but is no better than guessing one value for all (rev-vdW-DF2 was 30% off, mostly too low, and misses). Without Au and Ag r²SCAN+rVV10's error is 32%, which would miss. The 31 on bare oxides and graphite were 18% off, which passes (rev-vdW-DF2 was 29% off, and misses). The 20 prefactors of desorption were 1.5 decades off, mostly too high, which only just passes, but is no better than guessing one value for all. The 16 free-energy barriers to a first reaction on metals were 26% off, mostly too low, which misses (rev-vdW-DF2 was 26% off, mostly too low, and misses). The 14 free-energy barriers to a layer's decomposition on metals were 51% off, mostly too high, which misses, and is no better than guessing one value for all (rev-vdW-DF2 was 50% off, and misses). The worst was four times too high, in a perfect layer that left its fragments no free site, and 3 more layers gave no value. The 10 chances that a precursor reacts at a collision were 4.2 decades off, too high in 8, which misses, and is no better than guessing one value for all (rev-vdW-DF2 was 4.0 decades off, too high in 8, and misses). About half of those references are our estimates from the dose that saturates a face, whereas the calculation is for its best site. The 12 chances that H₂ or CH₄ reacts at a collision with a metal were 1.6 decades off, too high in 12, which passes (rev-vdW-DF2 was 1.0 decades off, too high in 10, and passes). The 43 full layers' densities were 27% off, which misses. On metals the outcome was right for 42 of 43 molecules that react on heating, and 18 of 27 that leave whole, which misses. Another 5 of its slowest cases hadn't ended. No rate was checked for a precursor of Mo, Ru or Hf, on a native oxide, or for any precursor on a layer.", "The layer is one packing in a small periodic cell, on an ideal slab, and a missing molecule repeats in every cell. A real layer has a range of gaps, and boundaries and dirt, and can spread aside to make room. A co-reactant can also change it, as by hydrolysing a silane's remaining ligands. So these numbers don't say whether a real film grows. No barrier in a layer has been checked against a measurement.", "Forty cases on layers were searched again, from another seed and with twice the effort. In r²SCAN+rVV10, 76 bound states moved by 0.06 eV on average (5% of the binding), and three were lower by 0.2 to 0.9 eV. 126 reactions' tops moved by 0.15 eV (13% of their mean distance from the gas's level): 12 were lower by 0.2 to 1.3 eV, and 14 higher by 0.2 to 1.0. So the fastest rate at 250 °C moved over a hundredfold on 17 of 75 faces. Both searches share their potentials and their rules for sites, and can miss the same path.", "Outside the rates, energies are electronic ones, extrapolated to no smearing, with no zero-point, thermal or entropy terms and no spin–orbit coupling. They hold for this slab and coverage, and the slab's size wasn't varied for this case.", "These are calculated steps on ideal slabs, and no forecast of whether or where a film grows, even where the methods agree. A rule that we built on such steps called 22 of 50 published cases of selective deposition rightly (44%), where always saying “no selectivity” gets 25.", "The SiOCH slab may not be in its lowest form. "], "doubts": ["This is one patch of 1.5 nm² of one glass, whose sites differ from each other and from other patches'. It has strained small rings, and hollows about 5 Å deep. Its methyls are all on top, where a real low-k film also has them inside, and often pores."], "on_the_full_layer": {"the_layer_alone": {"room_above_the_roomiest_site_Å": 5.7, "gap_eV": {"r²SCAN+rVV10": 4.39, "HSE06-D3(BJ)": 5.46}, "band_edges_from_the_vacuum_eV": {"r²SCAN+rVV10": {"highest_filled": -5.28, "lowest_empty": -0.88}, "HSE06-D3(BJ)": {"highest_filled": -6.07, "lowest_empty": -0.61}}, "dipole_e_Å": 0.46}, "binding": {"value": {"quantity": "adsorption energy of the whole precursor, which is negative where it binds", "eV": {"r²SCAN+rVV10": -0.85, "HSE06-D3(BJ)": -0.89, "optB88-vdW": -1.07, "rev-vdW-DF2": -0.79, "ωB97M-V": -0.96}, "agreement": "The slab's 5 methods with dispersion agree on the sign, and span 0.28 eV, or 33% of r²SCAN+rVV10's value."}, "held_by": "no bond or hydrogen bond, going by distances", "shortest_distances_Å": {"its H to the face's O": 2.28}, "height_of_its_Ru_above_the_undisturbed_layer's_highest_heavy_atom_Å": 0.3, "bader_charge_of_the_bound_molecule_e": 0.01}, "reactions": [{"sort": "exchange of its EtCp with the face's O–H", "equation": "O–H* + Ru(EtCp)₂ → O–Ru(EtCp)* + EtCpH", "outcome": "DFT converged a saddle, which in the learned potential leads from the whole precursor to the products. On the way in between the inhibitors, the potential found no hump that lay above both its own top of the reaction and a level 1.1 eV under the gas.", "values": [{"quantity": "energy of the saddle, from the layer and the gas apart", "eV": {"r²SCAN+rVV10": 2.07, "HSE06-D3(BJ)": 2.23, "optB88-vdW": 1.68, "rev-vdW-DF2": 2.12, "ωB97M-V": 2.27}, "agreement": "The slab's 5 methods with dispersion agree on the sign, and span 0.59 eV, or 29% of r²SCAN+rVV10's value."}, {"quantity": "barrier, from the bound precursor to the saddle", "eV": {"r²SCAN+rVV10": 2.92, "HSE06-D3(BJ)": 3.13, "optB88-vdW": 2.75, "rev-vdW-DF2": 2.91, "ωB97M-V": 3.23}, "agreement": "The slab's 5 methods with dispersion span 0.48 eV, or 16% of r²SCAN+rVV10's value."}, {"quantity": "that top less the same reaction's on the clean face, each from its own reactants apart, in its own cell and at its own best site, which needn't be the same one", "eV": {"r²SCAN+rVV10": 0.89, "HSE06-D3(BJ)": 0.99, "optB88-vdW": 0.87, "rev-vdW-DF2": 0.92, "ωB97M-V": 0.83}, "agreement": "The slab's 5 methods with dispersion agree on the sign, and span 0.16 eV, or 18% of r²SCAN+rVV10's value."}, {"quantity": "reaction energy with all the products on the surface, from the layer and the gas apart", "eV": {"r²SCAN+rVV10": 1.32, "HSE06-D3(BJ)": 1.56, "optB88-vdW": 0.93, "rev-vdW-DF2": 1.37, "ωB97M-V": 1.49}, "agreement": "The slab's 5 methods with dispersion agree on the sign, and span 0.63 eV, or 48% of r²SCAN+rVV10's value."}, {"quantity": "reaction energy with its last product in the gas, from the layer and the gas apart", "eV": {"r²SCAN+rVV10": 2.73, "HSE06-D3(BJ)": 2.75, "optB88-vdW": 2.39, "rev-vdW-DF2": 2.73, "ωB97M-V": 2.73}, "agreement": "The slab's 5 methods with dispersion agree on the sign, and span 0.36 eV, or 13% of r²SCAN+rVV10's value."}], "states": [{"state": "the reaction's top", "energy_eV": 2.07, "lengths_Å": {"H108–C154": 1.29, "Ru137–O107": 2.1, "O107–H108": 1.32, "Ru137–C154": 3.1, "Ru137–C155": 2.69, "Ru137–C158": 2.26, "Ru137–C159": 2.47, "Ru137–C160": 3.03}, "height_of_its_Ru_above_the_undisturbed_layer's_highest_heavy_atom_Å": -1.6, "bonded_neighbours_Å": {"O107": "Si72 1.61, Ru137 2.10", "H108": "C154 1.29", "Ru137": "O107 2.10, C138 2.11, C143 2.11, C142 2.11, C144 2.12, C139 2.15, C158 2.26, C159 2.47", "C154": "H161 1.08, H108 1.29, C160 1.44, C155 1.46"}, "bader_charges_e": {"O107": -1.44, "H108": 0.39, "Ru137": 0.82, "C154": -0.18}, "gap_eV": {"r²SCAN+rVV10": 2.32, "HSE06-D3(BJ)": 3.4}, "dipole_e_Å": 0.79}, {"state": "the products on the surface", "energy_eV": 1.32, "lengths_Å": {"H108–C154": 1.09, "Ru137–O107": 2.06, "O107–H108": 2.31, "Ru137–C154": 2.75, "Ru137–C155": 2.28, "Ru137–C158": 2.15, "Ru137–C159": 2.14, "Ru137–C160": 2.24}, "height_of_its_Ru_above_the_undisturbed_layer's_highest_heavy_atom_Å": -1.4, "bonded_neighbours_Å": {"O107": "Si72 1.57, Ru137 2.06", "H108": "C154 1.09", "Ru137": "O107 2.06, 9 C at 2.14 to 2.28", "C154": "H108 1.09, H161 1.11, C160 1.51, C155 1.51"}, "bader_charges_e": {"O107": -1.49, "H108": 0.04, "Ru137": 0.95, "C154": 0.07}, "gap_eV": {"r²SCAN+rVV10": 2.77, "HSE06-D3(BJ)": 3.94}, "dipole_e_Å": 1.09}, {"state": "the surface without what leaves", "energy_eV": 2.73, "lengths_Å": {"Ru137–O107": 1.98}, "height_of_its_Ru_above_the_undisturbed_layer's_highest_heavy_atom_Å": -3.0, "bonded_neighbours_Å": {"O107": "Si72 1.59, Ru137 1.98", "Ru137": "O107 1.98, H96 1.99, C142 2.07, C143 2.08, C139 2.09, C138 2.13, C144 2.14"}, "bader_charges_e": {"O107": -1.49, "Ru137": 0.81}, "gap_eV": {"r²SCAN+rVV10": 2.22, "HSE06-D3(BJ)": 3.54}, "dipole_e_Å": 0.87}], "positions_Å": {"the reaction's top": "Si72 8.63 6.73 14.68; O107 7.58 6.67 15.90; H108 8.29 6.92 16.98; Ru137 5.83 6.23 16.98; C138 4.36 4.73 16.89; C139 3.80 5.86 17.58; C140 3.15 5.87 18.93; C141 3.65 4.83 19.92; C142 3.88 6.97 16.67; C143 4.43 6.51 15.43; C144 4.72 5.12 15.56; H145 4.49 3.75 17.31; H146 3.26 6.87 19.36; H147 2.07 5.73 18.79; H148 3.06 4.86 20.84; H149 4.69 4.99 20.19; H150 3.56 3.82 19.51; H151 3.56 7.98 16.87; H152 4.61 7.12 14.55; H153 5.16 4.48 14.80; C154 8.56 7.02 18.24; C155 7.34 7.69 18.67; C156 7.20 9.18 18.79; C157 5.77 9.70 18.68; C158 6.43 6.72 19.11; C159 7.07 5.43 18.97; C160 8.36 5.62 18.53; H161 9.52 7.51 18.26; H162 7.62 9.49 19.75; H163 7.82 9.65 18.03; H164 5.13 9.25 19.45; H165 5.34 9.45 17.70; H166 5.74 10.78 18.82; H167 5.52 6.92 19.66; H168 6.63 4.47 19.23; H169 9.06 4.84 18.27"}}], "not_searched": ["No attack on the inhibitor was searched, since none of the usual sorts suits it and this precursor."], "rates": {"celsius": [150, 250, 350], "gas_pressure_Pa": 10, "log10_collisions_with_a_site_per_second": [4.2, 4.1, 4.1], "the_whole_molecule": {"vibrations": "estimated", "entropy_of_adsorption_J_per_mol_K_at_250_C_and_1_bar": -198, "desorption": {"log10_prefactor_per_second_at_250_C": 18.2, "arrhenius_activation_energy_eV_at_250_C": {"r²SCAN+rVV10": 0.74, "rev-vdW-DF2": 0.68, "optB88-vdW": 0.96, "HSE06-D3(BJ)": 0.78, "ωB97M-V": 0.85}, "log10_rate_constant_per_second": {"r²SCAN+rVV10": [9.4, 11.1, 12.2], "rev-vdW-DF2": [10.2, 11.7, 12.8], "optB88-vdW": [6.8, 9.0, 10.5], "HSE06-D3(BJ)": [8.9, 10.7, 11.9], "ωB97M-V": [8.1, 10.1, 11.4], "spread": [3.4, 2.7, 2.3]}}, "log10_share_of_sites_taken_if_it_did_not_react": {"r²SCAN+rVV10": [-5.2, -7.0, -8.2], "rev-vdW-DF2": [-6.0, -7.6, -8.7], "optB88-vdW": [-2.7, -4.9, -6.4], "HSE06-D3(BJ)": [-4.7, -6.6, -7.8], "ωB97M-V": [-4.0, -6.0, -7.3], "spread": [3.3, 2.7, 2.3]}}, "reactions": [{"equation": "O–H* + Ru(EtCp)₂ → O–Ru(EtCp)* + EtCpH", "vibrations": "estimated", "over_its_transition_state_from_the_bound_molecule": {"log10_prefactor_per_second_at_250_C": 12.3, "arrhenius_activation_energy_eV_at_250_C": {"r²SCAN+rVV10": 2.8, "rev-vdW-DF2": 2.79, "optB88-vdW": 2.63, "HSE06-D3(BJ)": 3.0, "ωB97M-V": 3.11}, "log10_rate_constant_per_second": {"r²SCAN+rVV10": [-21.1, -14.7, -10.4], "rev-vdW-DF2": [-20.9, -14.5, -10.2], "optB88-vdW": [-18.9, -13.0, -8.9], "HSE06-D3(BJ)": [-23.5, -16.6, -12.0], "ωB97M-V": [-24.7, -17.6, -12.8], "spread": [5.8, 4.6, 3.9]}}, "log10_reverse_rate_constant_per_second": {"r²SCAN+rVV10": [5.8, 7.2, 8.2], "rev-vdW-DF2": [5.8, 7.2, 8.2], "optB88-vdW": [5.8, 7.3, 8.2], "HSE06-D3(BJ)": [6.7, 7.9, 8.8], "ωB97M-V": [5.4, 6.9, 7.9], "spread": [1.3, 1.0, 0.9]}, "desorption_of_its_by_product": {"log10_prefactor_per_second_at_250_C": 19.4, "arrhenius_activation_energy_eV_at_250_C": {"r²SCAN+rVV10": 1.28, "rev-vdW-DF2": 1.23, "optB88-vdW": 1.32, "HSE06-D3(BJ)": 1.06, "ωB97M-V": 1.11}, "log10_rate_constant_per_second": {"r²SCAN+rVV10": [4.2, 7.1, 9.1], "rev-vdW-DF2": [4.7, 7.5, 9.4], "optB88-vdW": [3.6, 6.7, 8.7], "HSE06-D3(BJ)": [6.7, 9.2, 10.8], "ωB97M-V": [6.2, 8.7, 10.4], "spread": [3.1, 2.5, 2.1]}}, "log10_chance_that_a_colliding_molecule_reacts_before_it_leaves": {"r²SCAN+rVV10": [-32.1, -26.2, -22.7], "rev-vdW-DF2": [-32.2, -26.4, -23.0], "optB88-vdW": [-28.0, -22.7, -19.5], "HSE06-D3(BJ)": [-32.7, -27.4, -23.9], "ωB97M-V": [-32.9, -27.7, -24.2], "spread": [4.9, 5.0, 4.7]}, "log10_rate_per_site_per_second": {"r²SCAN+rVV10": [-27.9, -22.0, -18.6], "rev-vdW-DF2": [-28.0, -22.3, -18.9], "optB88-vdW": [-23.8, -18.6, -15.4], "HSE06-D3(BJ)": [-28.5, -23.2, -19.8], "ωB97M-V": [-28.7, -23.6, -20.1], "spread": [4.9, 5.0, 4.7]}}]}}, "run_times": ["annealing of the layer with the learned potential PET-MAD and D3(BJ) (136 atoms): 426 s on 16 vCPUs (AMD EPYC).", "search for the precursor's poses on the layer with the learned potential PET-MAD and D3(BJ) (169 atoms): 1,075 s on 16 vCPUs (AMD EPYC).", "search for the precursor's reaction in the layer with the learned potential PET-MAD and D3(BJ) (169 atoms): 3,450 s on 16 vCPUs (Intel Xeon).", "r²SCAN+rVV10 relaxation of a molecule in the DFT code, with the learned potential PET-MAD choosing the steps, 2 runs (33 atoms): 48 to 336 s each on 16 vCPUs (AMD EPYC).", "r²SCAN+rVV10 single point of a molecule in the DFT code, with a search for lower electronic states (33 atoms): 36 s on 16 vCPUs (AMD EPYC).", "r²SCAN+rVV10 relaxation, with the learned potential PET-MAD choosing the steps, 7 runs (136 to 169 atoms): 25 to 139 s each on 16 vCPUs (AMD EPYC, Intel Xeon).", "anneals by molecular dynamics, and relaxations with a learned potential, and not DFT, 2 runs (169 atoms): 168 to 192 s each on one shared H100.", "r²SCAN+rVV10 single point, with a search for lower electronic states, 5 runs (136 to 169 atoms): 125 to 416 s each on 16 vCPUs (AMD EPYC, Intel Xeon).", "r²SCAN+rVV10 search for a saddle in the DFT code, with the learned potential PET-MAD choosing the steps (169 atoms): 659 s on 16 vCPUs (Intel Xeon).", "r²SCAN+rVV10 relaxation of a molecule in the DFT code, with the learned potential PET-MAD choosing the steps (17 atoms): 26 s on 8 vCPUs (AMD EPYC).", "r²SCAN+rVV10 single point of a molecule in the DFT code, with a search for lower electronic states (17 atoms): 52 s on 8 vCPUs (AMD EPYC).", "rev-vdW-DF2 single point, with a search for lower electronic states (136 atoms): 49 s on 16 vCPUs (AMD EPYC).", "optB88-vdW single point, with a search for lower electronic states (136 atoms): 45 s on 16 vCPUs (AMD EPYC).", "HSE06-D3(BJ) single point, with a search for lower electronic states (136 atoms): 482 s on 16 vCPUs (Intel Xeon).", "ωB97M-V single point, with a search for lower electronic states (136 atoms): 1,579 s on 16 vCPUs (Intel Xeon).", "rev-vdW-DF2 single point of a molecule in the DFT code, with a search for lower electronic states (33 atoms): 32 s on 16 vCPUs (AMD EPYC).", "optB88-vdW single point of a molecule in the DFT code, with a search for lower electronic states (33 atoms): 22 s on 16 vCPUs (AMD EPYC).", "HSE06-D3(BJ) single point of a molecule in the DFT code, with a search for lower electronic states (33 atoms): 10 s on one H200.", "ωB97M-V single point of a molecule in the DFT code, with a search for lower electronic states (33 atoms): 20 s on one H200.", "rev-vdW-DF2 single point of a molecule in the DFT code, with a search for lower electronic states (17 atoms): 24 s on 8 vCPUs (AMD EPYC).", "optB88-vdW single point of a molecule in the DFT code, with a search for lower electronic states (17 atoms): 18 s on 8 vCPUs (AMD EPYC).", "HSE06-D3(BJ) single point of a molecule in the DFT code, with a search for lower electronic states (17 atoms): 34 s on 8 vCPUs (AMD EPYC).", "ωB97M-V single point of a molecule in the DFT code, with a search for lower electronic states (17 atoms): 67 s on 8 vCPUs (AMD EPYC).", "rev-vdW-DF2 single points on 4 structures in the DFT code, with a search for lower electronic states (169 atoms): 573 s on 16 vCPUs (Intel Xeon).", "optB88-vdW single points on 4 structures in the DFT code, with a search for lower electronic states (169 atoms): 581 s on 16 vCPUs (Intel Xeon).", "HSE06-D3(BJ) single points on 4 structures in the DFT code, with a search for lower electronic states (169 atoms): 2,239 s on 16 vCPUs (Intel Xeon).", "a run of the DFT code that needed more memory (169 atoms): 3,500 s on 16 vCPUs (Intel Xeon).", "ωB97M-V single points on 4 structures in the DFT code, with a search for lower electronic states (169 atoms): 3,636 s on 32 vCPUs (Intel Xeon)."]}